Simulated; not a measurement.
{"formula": "V3Ni", "space_group": "Pm-3n", "property": "Bader charges", "method": {"name": "r²SCAN, with Bader's analysis of the density", "program": "our DFT code", "known_error": "In our tests on over 100 crystals, our DFT code's and VASP's mean charges of an element differed by 0.01 e in the median, and by about 0.3 e at most, in perchlorates, where our DFT code's match a calculation with all the electrons."}, "notes": ["A Bader charge is not an oxidation state: in a salt it's usually smaller, and in an alloy it also counts how the atoms share the space.", "Our own script averages the atoms' charges, and gives any maximum of the density on a bond between two like atoms of a non-metal or metalloid to those atoms.", "Electrons between the atoms, as in an electride, count as an atom's unless the density has a maximum there."], "caution": "The crystal's structure or ground state is in some doubt; see the notes after the results.", "structure": {"cell": {"a": 4.641}, "sites": [["V", "6c", 0.25, 0, 0.5], ["Ni", "2a", 0, 0, 0]], "relaxed_in": "r²SCAN", "starting_structure": "a calculated one from the Materials Project"}, "values": {"mean_charges_e": {"V": 0.51, "Ni": -1.52}, "mean_basin_volumes_Å3": {"V": 11.4, "Ni": 15.8}}, "ground_state": {"method": "r²SCAN", "program": "our DFT code", "energy_above_hull_meV_per_atom": 0, "magnetic_order": "antiferromagnetic"}, "notes_on_the_results": {"notes": ["The remaining notes are on the crystal's structure and ground state.", "DFT often gives a metal weak moments that the real one lacks, so this one's may not be real."]}, "run_times": {"this_property": ["Our DFT code, r²SCAN single point with Bader charges (8 atoms, 864 k-points, spin-polarised): 1.7 min on 16 vCPUs (AMD EPYC)."]}}